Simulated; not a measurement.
{"formula": "Ag2WS4", "space_group": "P-42m", "property": "band gap under pressure", "method": {"name": "r²SCAN+rVV10, from cells of slightly less and more volume with the shape and atoms relaxed, at 0 K", "program": "dft", "known_error": "In our tests of r²SCAN on nine mostly stiff crystals without moments, the gap's dE/d ln V was on average 1.0 eV from the measured one and its dE/dP 7 meV per GPa, though a soft crystal's error per GPa can be many times that."}, "notes": ["Its molecules, chains or layers are only weakly bound to one another, so the modulus, and any slope per GPa, is rough.", "The slopes leave out spin–orbit coupling, which can change them.", "The remaining notes are on the crystal's structure and ground state.", "r²SCAN+rVV10 puts Cu's and Ag's filled d levels too high, so such a compound's gap is typically 0.6 to 1.1 eV too narrow, and can close."], "caution": "Some of these results are doubtful; see the notes after them.", "structure": {"cell": {"a": 5.859, "c": 5.283}, "sites": [["Ag", "2e", 0.5, 0, 0], ["W", "1a", 0, 0, 0], ["S", "4n", 0.2129, 0.2129, 0.2614]], "relaxed_in": "r²SCAN+rVV10", "starting_structure": "a guess, made by putting other elements into another crystal's structure, and relaxing or resizing it with learned potentials"}, "values": {"gap_slope_with_pressure_meV_per_GPa": -55.3, "gap_slope_with_log_volume_eV": 0.98, "least_direct_gap_slope_with_log_volume_eV": 0.6, "hydrostatic_bulk_modulus_GPa": 17.7}, "ground_state": {"method": "r²SCAN+rVV10", "program": "dft", "energy_above_hull_meV_per_atom": 128, "band_gap_eV": 1.23, "band_gap_with_spin_orbit_eV": 1.21, "magnetic_order": "none"}, "notes_on_the_results": {"notes": ["With 2% less and more volume (steps of 0.02 in ln V), and the shape and atoms relaxed, the pressure changes by +0.39 and −0.32 GPa, which is a bulk modulus of 17.7 GPa. Each 1% of volume changes a by 0.17% and c by 0.66%.", "The r²SCAN+rVV10 gap changes by −18 meV when squeezed and by +21 meV when stretched, so dE/d ln V is 0.98 eV and dE/dP is −55.3 meV per GPa.", "The least direct gap changes by −10 meV when squeezed and by +14 meV when stretched, so its dE/d ln V is 0.60 eV and its dE/dP is −34.2 meV per GPa.", "A slope of under 1 eV in the volume is within the method's error, so even its sign is unsure.", "The remaining notes are on the crystal's structure and ground state.", "Another structure of this formula, one built by analogy with a form of Cu₂WS₄, in space group I-42m, lies 21 meV per atom below the crystal."]}, "run_times": {"this_property": ["r²SCAN+rVV10 relaxation in a fixed cell, 4 runs (7 atoms, 200 k-points): from 16 s (1 step) to 29 s (4 steps) on 4 vCPUs (AMD EPYC), summing to 92 s.", "r²SCAN+rVV10 relaxation in a fixed cell (7 atoms, 200 k-points, 1 step): 6 s on 16 vCPUs (AMD EPYC).", "r²SCAN+rVV10 single point with band energies, 3 runs (7 atoms, 48 k-points, bands at 29 k-points): 9 to 10 s each on 4 vCPUs (AMD EPYC), summing to 29 s.", "Together these used 9.7 vCPU-minutes."]}}